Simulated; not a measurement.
{"formula": "CaWO4", "space_group": "I4_1/a", "property": "electric field gradients and quadrupole couplings", "method": {"name": "r²SCAN", "program": "dft", "known_error": "In our tests on 74 crystals, 83 quadrupole couplings of various elements lay typically 10% from the measured ones, and within 25% four times in five, though small ones can be far off."}, "notes": ["The gradients are for atoms at rest. Vzz is the tensor's principal value of largest size. A coupling is the size of eQVzz/h, for the isotope's tabulated quadrupole moment Q (Stone, IAEA, INDC(NDS)-0833, 2021).", "Spin–orbit coupling is left out, which can move the gradients at and beside W. In our tests it moved some heavy elements' by next to nothing, and Bi's in Bi₂Se₃ by over half.", "We haven't compared a gradient at W with measurement, so the known error doesn't cover it.", "The remaining notes are on the crystal's structure and ground state.", "In a wide-gap oxide of Ti, V, Nb, Ta, Mo or W, the gap in r²SCAN is typically 0 to 15% below the measured edge of absorption, by our tests."], "values": {"sites": {"Ca": {"Vzz_1e21_V_per_m2": -1.27, "asymmetry": 0.0, "isotope": "43Ca", "quadrupole_coupling_size_MHz": 1.25, "highest_NQR_line_MHz": 0.268}, "W": {"Vzz_1e21_V_per_m2": 15.6, "asymmetry": 0.0}, "O": {"Vzz_1e21_V_per_m2": 2.41, "asymmetry": 0.46, "Vzz_axis": "towards a neighbouring W", "isotope": "17O", "quadrupole_coupling_size_MHz": 1.49, "highest_NQR_line_MHz": 0.432}}}, "structure": {"origin_choice": 2, "cell": {"a": 5.243, "c": 11.341}, "sites": [["Ca", "4a", 0, 0.25, 0.125], ["W", "4b", 0, 0.25, 0.625], ["O", "16f", 0.1535, 0.0087, 0.711]], "relaxed_in": "r²SCAN", "starting_structure": "a calculated one from the Materials Project"}, "ground_state": {"method": "r²SCAN", "program": "dft", "energy_above_hull_meV_per_atom": 0, "magnetic_order": "none"}, "notes_on_the_results": {"notes": ["By Löwdin's projections, O's p orbital along the axis of Vzz holds 1.56 electrons, and the two across it 1.67 each on average. These counts move charge from anions to cations, so they compare only between sites with like neighbours, and to about 0.03 electron. So small an imbalance says little about the gradient.", "The remaining notes are on the crystal's structure and ground state.", "The crystal's relaxation began in space group C2/c with 12 atoms in the primitive cell, and ended within 0.03 Å of the higher symmetry of space group I4_1/a.", "An estimate puts this formula's other structure higher. It rests on a stored DFT result in the DFT code's r²SCAN+rVV10, shifted by a fit to the scale of the DFT code's r²SCAN. Only the shift depends on a structure that a learned potential relaxed."]}, "run_times": {"this_property": ["r²SCAN single point with electric field gradients (12 atoms, 245 k-points): 6 s on 4 vCPUs (AMD EPYC).", "r²SCAN single point (12 atoms, 245 k-points): 8 s on 4 vCPUs (AMD EPYC).", "Together these used 56 vCPU-seconds."]}}